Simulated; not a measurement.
{"formula": "LiUF5", "space_group": "I4_1/a", "property": "electric field gradients and quadrupole couplings", "method": {"name": "r²SCAN+U (U = 1 eV on uranium)", "program": "dft", "known_error": "In our tests on 74 crystals, none a known magnet or with a U, 83 quadrupole couplings lay typically 10% from the measured ones, but small ones can be far off, and in four salts with nearly degenerate d orbitals Fe's Mössbauer splittings were mostly 1.6 to 3 times too large."}, "notes": ["The gradients are for atoms at rest. Vzz is the tensor's principal value of largest size. A coupling is the size of eQVzz/h, for the isotope's tabulated quadrupole moment Q (Stone, IAEA, INDC(NDS)-0833, 2021). A site's number counts its element's sites in the structure's order.", "Spin–orbit coupling is left out, which can move the gradients at and beside U. In our tests it moved some heavy elements' by next to nothing, and Bi's in Bi₂Se₃ by over half.", "The gradients are those of the magnetic state, whose order, uneven filling of the orbitals or slight distortion can give a site a gradient or an asymmetry that the structure's symmetry forbids. Where it makes a site's atoms differ, the largest is given. An NQR line leaves out the hyperfine field of that order, which would split it.", "The remaining notes are on the crystal's structure and ground state.", "The ground state's moments on uranium are the spins alone, without the orbital moments that spin–orbit coupling brings. The real moments on uranium, and their order, may be quite different, or they may vanish.", "In our tests on UO₂, CeO₂ and CeF₃, the gap in r²SCAN+U was about 1 to 3 eV too narrow (against the measured gaps in Chen and Kaltsoyannis, J. Phys. Chem. C 126, 11426, 2022; Lukens et al., Chemical Science, 2023; and Itoh et al., Journal of Luminescence, 2009).", "r²SCAN+U can choose the wrong magnetic order, or give one to a crystal that really has none."], "caution": "Some of these results are doubtful; see the notes after them.", "values": {"sites": {"Li": {"Vzz_1e21_V_per_m2": -0.095, "asymmetry": 0.6, "Vzz_axis": "at 16° to its shortest bond (to F)", "isotope": "7Li", "quadrupole_coupling_size_MHz": 0.091, "highest_NQR_line_MHz": 0.048}, "U": {"Vzz_1e21_V_per_m2": null}, "F1": {"Vzz_1e21_V_per_m2": -3.91, "asymmetry": 0.96}, "F2": {"Vzz_1e21_V_per_m2": 3.64, "asymmetry": 0.45}, "F3": {"Vzz_1e21_V_per_m2": 6.64, "asymmetry": 0.41}, "F4": {"Vzz_1e21_V_per_m2": 3.91, "asymmetry": 0.49}, "F5": {"Vzz_1e21_V_per_m2": 6.84, "asymmetry": 0.01}}}, "structure": {"origin_choice": 2, "cell": {"a": 14.866, "c": 6.511}, "sites": [["Li", "16f", 0.0634, 0.1687, 0.2732], ["U", "16f", 0.0608, 0.0562, 0.7492], ["F", "16f", 0.0364, 0.0527, 0.3731], ["F", "16f", 0.0495, 0.1705, 0.9806], ["F", "16f", 0.066, 0.3568, 0.6742], ["F", "16f", 0.0721, 0.4559, 0.9961], ["F", "16f", 0.1565, 0.4541, 0.3854]], "relaxed_in": "r²SCAN+U (U = 1 eV on uranium)", "starting_structure": "a measured one from the Crystallography Open Database"}, "ground_state": {"method": "r²SCAN+U", "program": "dft", "energy_above_hull_meV_per_atom": 0, "magnetic_order": "ferromagnetic", "kind_of_order_is_decided_in_this_method": false}, "notes_on_the_results": {"notes": ["In 10²¹ V/m², Vzz comes out as −19.2 (asymmetry 0.76) at U. That isn't given as a value, since the f shell may be partly filled, and this calculation can't be relied on for which of its orbitals are filled.", "Where the asymmetry is near 1, Vzz's sign and axis say little.", "The remaining notes are on the crystal's structure and ground state.", "The magnetic order is undecided, since the lowest states are too close to rank with confidence.", "The electrons with a U may settle in several states, and this is the lowest that a search found in this cell."]}, "run_times": {"this_property": ["r²SCAN+U single point with electric field gradients (56 atoms, 81 k-points, spin-polarised): 3.3 min on 16 vCPUs (AMD EPYC)."]}}